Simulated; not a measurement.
{"series": "Loss of F from MF(OMe)3 as a radical, in the gas", "what_changes": "the central atom, M", "about": "These values are gathered from the members' own records, and the series may have further members that aren't given here. A pair of members is compared in the methods that have both. The methods disagree on it if two put it in opposite orders, each by more than any stated margin, and it's otherwise too close to tell if one is within that margin. Signs are counted likewise. A percentage is null where the mean size is within the margin. Agreement between methods doesn't show that they're right.", "quantities": [{"quantity": "the reaction's enthalpy at 298 K, in kJ/mol", "methods_and_checks": [{"for": ["TiF(OMe)3", "ZrF(OMe)3", "HfF(OMe)3"], "about": "Single points, in Gaussian bases, on PBE0-D3(BJ) structures, with shared vibrational and spin–orbit terms. CCSD(T) is in a triple-zeta basis, with MP2's correction to quadruple zeta. A member may never have been made. The check that follows covers only the members that are marked as within it. On 30 measured transition metals' bond enthalpies (nearly all to F, Cl or methyl, and none of them to Zr or Hf), ωB97M-V is off by a mean of 18 kJ/mol (4.8%), and passes the marks that were set beforehand."}, {"for": ["SiF(OMe)3"], "about": "Single points, in Gaussian bases, on PBE0-D3(BJ) structures, with shared vibrational and spin–orbit terms. CCSD(T) is in a triple-zeta basis, with MP2's correction to quadruple zeta. A member may never have been made. The check that follows covers only the members that are marked as within it. On 36 measured main-group bond enthalpies (nearly all to H, halogens or alkyls, and none of them to Ga or In), ωB97M-V is off by a mean of 10 kJ/mol (3.1%), and passes the marks that were set beforehand."}], "members": [{"member": "TiF(OMe)3", "note": "It's within the check.", "ωB97M-V": 553.2, "PBE0-D3(BJ)": 553.3, "r²SCAN-D4": 588.6, "ωB97M(2)": 563.9, "CCSD(T)": 564.6}, {"member": "ZrF(OMe)3", "ωB97M-V": 648.1, "PBE0-D3(BJ)": 631.8, "r²SCAN-D4": 641.6, "ωB97M(2)": 642.4, "CCSD(T)": 642.9}, {"member": "HfF(OMe)3", "ωB97M-V": 664.7, "PBE0-D3(BJ)": 646.1, "r²SCAN-D4": 656.7, "ωB97M(2)": 657.7, "CCSD(T)": 668.4}, {"member": "SiF(OMe)3", "note": "It's within the check.", "ωB97M-V": 689.5, "PBE0-D3(BJ)": 658.9, "r²SCAN-D4": 666.8, "ωB97M(2)": 682.2, "CCSD(T)": 688.7}], "agreement": {"margin": 4.0, "all methods": {"on_each_member's_sign": {"agree": 4, "disagree": 0}, "on_each_pair's_order": {"agree": 6, "disagree": 0}}, "PBE0-D3(BJ) against ωB97M-V": {"on_each_member's_sign": {"agree": 4, "disagree": 0}, "on_each_pair's_order": {"agree": 6, "disagree": 0}, "mean_difference": -16.4, "mean_absolute_difference_as_percent_of_the_mean_size": 2.6, "mean_absolute_difference_in_changes_between_members_as_percent_of_their_mean_size": 22.2}, "r²SCAN-D4 against ωB97M-V": {"on_each_member's_sign": {"agree": 4, "disagree": 0}, "on_each_pair's_order": {"agree": 6, "disagree": 0}, "mean_difference": -0.45, "mean_absolute_difference_as_percent_of_the_mean_size": 2.8, "mean_absolute_difference_in_changes_between_members_as_percent_of_their_mean_size": 41.3}, "ωB97M(2) against ωB97M-V": {"on_each_member's_sign": {"agree": 4, "disagree": 0}, "on_each_pair's_order": {"agree": 6, "disagree": 0}, "mean_difference": -2.33, "mean_absolute_difference_as_percent_of_the_mean_size": 1.2, "mean_absolute_difference_in_changes_between_members_as_percent_of_their_mean_size": 13.0}, "CCSD(T) against ωB97M-V": {"on_each_member's_sign": {"agree": 4, "disagree": 0}, "on_each_pair's_order": {"agree": 6, "disagree": 0}, "mean_difference": 2.27, "mean_absolute_difference_as_percent_of_the_mean_size": 0.8, "mean_absolute_difference_in_changes_between_members_as_percent_of_their_mean_size": 12.8}}}, {"quantity": "the length of the bond that breaks, in Å", "methods_and_checks": ["Relaxed in PBE0-D3(BJ), in the DFT code. On 33 measured gas-phase bond lengths, PBE0-D3(BJ) is off by a mean of 0.009 Å (0.5%), and passes the marks that were set beforehand."], "members": [{"member": "TiF(OMe)3", "PBE0-D3(BJ)": 1.785}, {"member": "ZrF(OMe)3", "PBE0-D3(BJ)": 1.926}, {"member": "HfF(OMe)3", "PBE0-D3(BJ)": 1.92}, {"member": "SiF(OMe)3", "PBE0-D3(BJ)": 1.598}]}]}